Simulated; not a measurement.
{"property": "adsorption energy", "adsorbate": "MoF6", "adsorbate_name": "molybdenum hexafluoride", "adsorbate_formula": "F6Mo", "surface": "bare monoclinic HfO₂(001)", "series": ["Adsorption of compounds of Mo on bare monoclinic HfO₂(001), changing the ligands", "Adsorption of the compounds MF6 on bare monoclinic HfO₂(001), changing the central atom M", "Adsorption of MoF6 on monoclinic HfO₂(001), changing how the surface is ended"], "definition": "The energy of the slab with one adsorbate, less those of the relaxed clean slab and the free adsorbate, so that a negative one means binding. It has no zero-point, thermal or spin–orbit term.", "method": "Plane-wave PAW DFT, with a dipole correction and Gaussian smearing of 0.01 eV, extrapolated to none. r²SCAN+rVV10 relaxed the slabs at a cutoff of 570 eV with the Γ point. rev-vdW-DF2, RPBE-D3, HSE06-D3 and ωB97M-V are self-consistent single points on those structures, at 510 eV (570 for ωB97M-V). D3 is the dftd3 library's, with zero damping for RPBE and Becke–Johnson damping for HSE06. The free adsorbate is in a box, at Γ. The DFT code's cutoffs are the middle of a smooth edge, and its single points have its search for lower electronic states. The slab's runs have no spin, and that with the adsorbate was tested for a magnetic state.", "slab": "The slab was cut from the bulk crystal, with 4 trilayers, of which the lowest is held. Its back is bare and relaxed. Its cell has 64 O and 32 Hf, and one adsorbate on one side, which is 0.95 per nm².", "search": "The learned potential PET-MAD with D3 and another learned potential proposed poses from 240 starts and 48 further moves. DFT took a few steps in 11 trials, and went on to relax 4. The search was for the whole molecule, and didn't look for its reactions, whose products may lie much lower. Starts were put in contact, so a barrier may lie between the gas and a structure here.", "known_errors": "Against 25 measured energies of small molecules on bare MgO, TiO₂ and ZnO, r²SCAN+rVV10 passed our check. It missed them by 0.12 eV on average (20% of their mean), always binding too strongly, and changes between like cases by 0.08 eV (23%). The other methods' errors in the energies were 9% in rev-vdW-DF2, 17% in RPBE-D3, 24% in HSE06-D3 and 19% in ωB97M-V. None of those adsorbates had F or Mo, so this case counts as unchecked. In 76 adsorptions of molecules on silicon and, less often, its oxide and nitride, mostly weak ones, the mean differences from our values corrected to CCSD(T) were 8% (0.05 eV) for r²SCAN+rVV10, 10% for rev-vdW-DF2, 12% for ωB97M-V, 15% for RPBE-D3 and 17% for HSE06-D3. In 70 random cases, two searches that were at least as thorough as this one differed by over 0.05 eV in five (by up to 1.2 eV, or about 50%), and in a sixth only one of them found a minimum with the molecule whole. So a lower structure is missed in a few per cent or more. In 25 cases, 1.3 to 2 times the area moved the energy by 0.02 eV on average (1%), and 0.19 at most. In 27 cases on nine crystalline faces, a slab half as thick again moved it by 0.01 eV on average (1%) and 0.08 at most, but on rutile TiO₂(110) the thickness moved it by up to 0.3 eV (12%).", "notes": ["The energies here count from a higher, metastable form."], "doubts": ["Some of these results are doubtful; see the notes after them."], "adsorption_energy_eV": {"r²SCAN+rVV10": -3.1, "rev-vdW-DF2": -2.37, "RPBE-D3": -1.82, "HSE06-D3": -2.93, "ωB97M-V": -3.19}, "agreement": "The 5 functionals agree on the sign. They span 1.37 eV, or 44% of r²SCAN+rVV10's value.", "lower_product_from_another_start": {"about": "So in r²SCAN+rVV10 the whole adsorbate is at best metastable. The barrier to this wasn't calculated and may be high, and other products may lie lower.", "binding": "It is split into F4Mo (bonded to the surface's Hf and O) and 2 × F (bonded to the surface's Hf). Within the adsorbate 2 Mo–F bonds opened. Within the slab 3 Hf–O bonds opened and 1 Hf–O bond formed.", "energy_from_the_same_zero_eV": {"r²SCAN+rVV10": -5.73, "rev-vdW-DF2": -4.77, "RPBE-D3": -4.16, "HSE06-D3": -5.64, "ωB97M-V": -5.86}}, "in_r²SCAN+rVV10": {"geometry": {"about": "A bond here is a distance within 0.4 Å of the sum of two covalent radii, or 0.3 Å with H.", "binding": "Its Mo is bonded to 1 O of the surface; 2 of its F are each bonded to 1 Hf of the surface; 1 of its F is bonded to 2 Hf of the surface. Within the slab 1 Hf–O bond opened and 1 Hf–O bond formed.", "bonds_to_the_surface": {"adsorbate Mo (which had bonds to 6 F) to surface O (which had bonds to 2 Hf)": {"ang": [1.79], "bond_index_ICOBI": [1.27]}, "adsorbate F (which had bonds to 1 Mo) to surface Hf (which had bonds to 5 O)": {"ang": [2.18, 2.23], "bond_index_ICOBI": [0.33, 0.31]}, "adsorbate F (which had bonds to 1 Mo) to surface Hf (which had bonds to 6 O)": {"ang": [2.25, 2.49], "bond_index_ICOBI": [0.3, 0.16]}}, "height_of_its_lowest_F_over_the_outermost_O_ang": 0.71, "its_most_changed_bonds_free_and_adsorbed_ang": {"Mo–F": [[1.829, 2.206], [1.829, 2.025], [1.829, 2.022], [1.829, 1.812]]}, "largest_move_in_the_slab_but_for_H_ang": {"Hf": 0.95}, "shortest_distance_to_its_periodic_images_ang": 6.76}, "parts_of_the_energy_eV": {"straining_the_slab": 2.4, "straining_the_adsorbate": 3.62, "joining_the_two_in_those_shapes": -9.12}, "rVV10's_term_within_the_whole_eV": -0.52, "bader_charges_e": {"net_on_the_adsorbate's_atoms": -0.61, "at_its_closest_bonds_before_and_after": {"adsorbate Mo (which had bonds to 6 F)": [3.25, 3.08], "surface O (which had bonds to 2 Hf)": [-1.3, -1.01], "surface Hf (which had bonds to 5 O)": [2.65, 2.73], "adsorbate F (which had bonds to 1 Mo)": [-0.54, -0.68]}}, "dipole_of_the_free_adsorbate_debye": 0.0, "shift_of_the_vacuum_level_on_adsorption_eV": 0.4, "structure": {"about": "In Å, from the slab's nearest atom, with z along the outward normal.", "cell_ang": [[10.179, 0.0, 0.0], [0.0, 10.368, 0.0], [0.0, 0.0, 31.0]], "adsorbate": ["Mo -0.02 -0.19 1.78", "F 0.67 -1.21 3.14", "F -1.39 1.23 1.36", "F -1.58 -0.96 2.28", "F 0.26 -2.17 0.85", "F 0.60 1.27 2.65", "F 1.93 -0.38 1.27"], "nearest_atoms_of_the_slab": ["O 0.00 0.00 0.00", "Hf 1.78 -1.47 -0.62", "Hf -1.38 1.62 -0.85", "Hf -1.33 -3.33 -0.69", "O -2.39 3.08 0.01", "O 0.31 -2.42 -1.74", "O 3.38 -2.33 0.15", "O -2.71 -2.10 0.06", "O -0.25 -4.80 0.25", "O 2.27 0.30 -1.38", "O 4.79 0.46 0.29", "O -2.91 0.41 -1.31", "Hf 3.62 1.71 -0.77", "O 2.43 3.03 0.07", "O 0.16 2.77 -1.68", "Hf -4.22 -0.89 -0.59", "O -0.31 0.33 -2.43"]}}, "orbital_levels_from_the_vacuum_eV": {"about": "A thin slab's edges differ from a thick crystal's, and may be those of either face. An empty level within 1.2 eV of the vacuum is left out.", "r²SCAN+rVV10": {"clean_slab_over_the_whole_zone": {"highest_filled": -7.39, "lowest_empty": -3.16}, "free_adsorbate": {"highest_filled": -11.13, "lowest_empty": -6.26}, "with_the_adsorbate_on_the_mesh": {"highest_filled": -7.79, "lowest_empty": -6.11, "shares_of_those_on_the_adsorbate": [0.01, 0.89]}}, "HSE06": {"clean_slab_over_the_whole_zone": {"highest_filled": -8.09, "lowest_empty": -2.76}, "free_adsorbate": {"highest_filled": -12.32, "lowest_empty": -6.09}, "with_the_adsorbate_on_the_mesh": {"highest_filled": -8.53, "lowest_empty": -5.87, "shares_of_those_on_the_adsorbate": [0.01, 0.89]}}}, "notes_on_the_results": {"doubts": ["It counts as whole, but has 1 Mo–F bond stretched by over 18%, and so has gone part of the way to a reaction."]}, "runs_below": "They are those on the slab with its adsorbate, and any that ran out of memory. The references' had like inputs, and are left out with their warnings. The first steps were stopped after six on purpose, which the DFT code can call a failure.", "run_times": ["relaxations with a learned potential, and not DFT (103 atoms): 46 s on one shared H100.", "search for poses with the learned potential PET-MAD-S 1.6.0 and D3 (103 atoms): 1,113 s on 16 vCPUs (AMD EPYC).", "r²SCAN+rVV10 first steps from several poses in the DFT code, 4 runs (103 atoms): 166 to 1,180 s each on 8 vCPUs (AMD EPYC, Intel Xeon).", "r²SCAN+rVV10 relaxation, 4 runs (103 atoms): 48 to 320 s each on 8 vCPUs (AMD EPYC, Intel Xeon).", "r²SCAN+rVV10 single point, 2 runs (103 atoms): 279 to 514 s each on 8 vCPUs (AMD EPYC, Intel Xeon).", "rev-vdW-DF2 and RPBE single points, 2 runs (103 atoms): 43 to 57 s each on 8 vCPUs (AMD EPYC, Intel Xeon).", "HSE06 single point, 2 runs (103 atoms): 972 to 1,693 s each on 8 vCPUs (Intel Xeon).", "ωB97M-V single point, 2 runs (103 atoms): 2,516 to 3,274 s each on 8 vCPUs (Intel Xeon)."]}